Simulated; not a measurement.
{"formula": "AgCu5F12", "space_group": "P-1", "property": "electronic permittivity and Born charges", "method": {"name": "HSE06 perturbation theory, with the ions held, on the structure from r²SCAN, in its magnetic order", "program": "dft", "known_error": "In our tests of HSE06 on 15 magnetic insulators, beside four in which it gave no value or didn't finish, the electronic permittivity was typically 6% from the measured one, and no crystal's mean error was much over 10%, except in two compounds of Eu, whose values were 20 and 51% too high, but no tested crystal had a moment on a 4d or 5d metal."}, "notes": ["The indices and the reflectance, at normal incidence, hold well below the gap and above the vibrations, and the polarisability is by Clausius and Mossotti's relation. A single permittivity is a mean over directions, and the single index and the reflectance follow from the mean electronic permittivity. The principal indices are listed lowest first, and the birefringence is their spread.", "Tensors have x along a and y in the plane of a and b, and a Born tensor is that of the atom at its site's listed position, with a row for each direction of the field. An element's sites are numbered in the structure's order.", "The structure's stability wasn't tested in HSE06.", "The remaining notes are on the crystal's structure and ground state.", "r²SCAN can choose the wrong magnetic order, or give one to a crystal that really has none."], "caution": "Some of these results are doubtful; see the notes after them.", "structure": {"cell": {"a": 4.666, "b": 4.593, "c": 10.212, "alpha": 89.31, "beta": 82.09, "gamma": 89.38}, "sites": [["Ag", "1a", 0, 0, 0], ["Cu", "1h", 0.5, 0.5, 0.5], ["Cu", "2i", 0.0032, 0.9994, 0.6602], ["Cu", "2i", 0.4917, 0.4976, 0.1773], ["F", "2i", 0.2143, 0.802, 0.5132], ["F", "2i", 0.2147, 0.8025, 0.1951], ["F", "2i", 0.2185, 0.7919, 0.8289], ["F", "2i", 0.282, 0.3014, 0.3259], ["F", "2i", 0.2882, 0.299, 0.6468], ["F", "2i", 0.3112, 0.3227, 0.9783]], "relaxed_in": "r²SCAN", "starting_structure": "a guess, made by putting other elements into another crystal's structure, and relaxing or resizing it with learned potentials"}, "values": {"electronic_permittivity": 2.68, "refractive_index": 1.64, "principal_refractive_indices": [1.542, 1.657, 1.708], "birefringence": 0.166, "reflectance_below_the_gap": 0.058, "electronic_polarisability_Å3_per_formula_unit": 18.6, "electronic_permittivity_tensor": [[2.67, 0.1, -0.25], [0.1, 2.74, 0.03], [-0.25, 0.03, 2.62]], "born_charges_e": [{"site": "Ag", "mean": 2.28, "tensor": [[2.26, 0.44, -0.3], [0.43, 2.39, 0.24], [-0.35, 0.11, 2.19]]}, {"site": "Cu1", "mean": 2.22, "tensor": [[2.16, -0.24, -0.33], [-0.23, 2.22, -0.18], [-0.24, -0.06, 2.27]]}, {"site": "Cu2", "mean": 2.21, "tensor": [[2.17, 0.24, -0.28], [0.22, 2.2, 0.22], [-0.2, 0.03, 2.27]]}, {"site": "Cu3", "mean": 2.19, "tensor": [[2.18, -0.27, -0.28], [-0.26, 2.26, -0.29], [-0.31, -0.03, 2.13]]}, {"site": "F1", "mean": -1.11, "tensor": [[-1.07, 0.48, 0.15], [0.48, -1.11, -0.18], [0.11, -0.18, -1.15]]}, {"site": "F2", "mean": -1.09, "tensor": [[-1.09, 0.51, 0.13], [0.47, -1.11, -0.16], [0.14, -0.2, -1.07]]}, {"site": "F3", "mean": -1.11, "tensor": [[-1.04, 0.5, 0.14], [0.55, -1.12, -0.21], [0.12, -0.22, -1.16]]}, {"site": "F4", "mean": -1.11, "tensor": [[-1.1, -0.49, 0.18], [-0.47, -1.1, 0.16], [0.13, 0.18, -1.13]]}, {"site": "F5", "mean": -1.11, "tensor": [[-1.09, -0.48, 0.16], [-0.48, -1.11, 0.16], [0.13, 0.18, -1.13]]}, {"site": "F6", "mean": -1.13, "tensor": [[-1.18, -0.59, 0.13], [-0.62, -1.22, 0.27], [0.18, 0.22, -0.98]]}]}, "ground_state": {"method": "r²SCAN", "program": "dft", "energy_above_hull_meV_per_atom": 8, "magnetic_order": "antiferromagnetic"}, "notes_on_the_results": {"notes": ["Where the gap without exact exchange is narrow or closed, as it is here, HSE06's electronic permittivity can be far off.", "The remaining notes are on the crystal's structure and ground state.", "Without a U, the gap in r²SCAN of a compound with moments on an open d shell can be several times too narrow."]}, "run_times": {"this_property": ["HSE06 single point (36 atoms, 24 k-points, spin-polarised): 3.2 min on 16 vCPUs (Intel Xeon).", "HSE06 DFPT permittivity and Born charges with their ground state (36 atoms, 24 k-points, further k-points of its own for the field's response, spin-polarised): 33 min on 32 vCPUs (Intel Xeon).", "Together these used 18 vCPU-hours."]}}